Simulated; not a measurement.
{"formula": "U2PH2Se", "space_group": "P-3m1", "property": "electric field gradients and quadrupole couplings", "method": {"name": "r²SCAN", "program": "dft", "known_error": "In our tests on 74 crystals, none a known magnet or with a U, 83 quadrupole couplings lay typically 10% from the measured ones, but small ones can be far off, and in four salts with nearly degenerate d orbitals Fe's Mössbauer splittings were mostly 1.6 to 3 times too large."}, "notes": ["The gradients are for atoms at rest. Vzz is the tensor's principal value of largest size. A coupling is the size of eQVzz/h, for the isotope's tabulated quadrupole moment Q (Stone, IAEA, INDC(NDS)-0833, 2021).", "Spin–orbit coupling is left out, which can move the gradients at and beside U. In our tests it moved some heavy elements' by next to nothing, and Bi's in Bi₂Se₃ by over half.", "The gradients are those of the magnetic state, whose order, uneven filling of the orbitals or slight distortion can give a site a gradient or an asymmetry that the structure's symmetry forbids. Where it makes a site's atoms differ, the largest is given. An NQR line leaves out the hyperfine field of that order, which would split it.", "Our tests had no ²H.", "The remaining notes are on the crystal's structure and ground state.", "A partly filled 5f shell has several states in r²SCAN, and a calculation can end in one that is up to 0.1 eV per atom above the lowest, with another gap and another ranking of the magnetic orders. In our tests, r²SCAN's volumes for metals with moments on uranium ran from 4% too small to 7% too large.", "DFT can miss strong correlation in the 5f bands of uranium, so the real states at the Fermi level may be quite different.", "r²SCAN can give a metal moments that are too large, or that the real one lacks, and can choose the wrong order."], "caution": "Some of these results are doubtful; see the notes after them.", "structure": {"cell": {"a": 3.888, "c": 7.681}, "sites": [["U", "2d", "1/3", "2/3", 0.2365], ["P", "1a", 0, 0, 0], ["H", "2d", "1/3", "2/3", 0.7539], ["Se", "1b", 0, 0, 0.5]], "relaxed_in": "r²SCAN", "starting_structure": "a calculated one from the Alexandria database"}, "values": {"sites": {"U": {"Vzz_1e21_V_per_m2": null}, "P": {"Vzz_1e21_V_per_m2": -0.77, "asymmetry": 0.0}, "H": {"Vzz_1e21_V_per_m2": -0.5, "asymmetry": 0.0, "Vzz_axis": "along c", "isotope": "2H", "quadrupole_coupling_size_MHz": 0.035, "highest_NQR_line_MHz": 0.026}, "Se": {"Vzz_1e21_V_per_m2": 3.13, "asymmetry": 0.0}}}, "ground_state": {"method": "r²SCAN", "program": "dft", "energy_above_hull_meV_per_atom": 0, "magnetic_order": "antiferromagnetic", "kind_of_order_is_decided_in_this_method": false}, "notes_on_the_results": {"notes": ["In 10²¹ V/m², Vzz comes out as +25.3 (asymmetry 0.00) at U. That isn't given as a value, since the f shell may be partly filled, and this calculation can't be relied on for which of its orbitals are filled.", "At P and Se, a coarser mesh of k-points may change the gradient by up to a quarter, or by 0.04 × 10²¹ V/m² where it is small.", "The remaining notes are on the crystal's structure and ground state.", "The ground state's moments on uranium are the spins alone, without the orbital moments that spin–orbit coupling brings. The real moments on uranium, and their order, may be quite different, and in many such metals they vanish.", "The magnetic order is undecided, since the lowest states are too close to rank with confidence."]}, "run_times": {"this_property": ["r²SCAN single point with electric field gradients, 2 runs (12 atoms, spin-polarised): 50 s (676 k-points) and 1.8 min (1,152 k-points) on 16 vCPUs (Intel Xeon)."]}}